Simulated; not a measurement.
{"formula": "FeAlO4", "space_group": "I4_1md", "property": "relaxed structure and formation energy", "method": {"name": "r²SCAN+U (U = 2.5 eV on Fe)", "program": "dft", "known_error": "On oxides and halides with a U in our tests, it missed measured formation enthalpies by 0.03 eV per atom and volumes by 1% on average. Its competing phases and elements may have used any of our builds. Put on one zero, their energies agreed within 0.13 meV per atom in nine of ten, but about one magnetic run in fifty ended in another state."}, "notes": ["A learned potential took the relaxation's first steps, and DFT finished it. No distortion of lower symmetry was looked for, except any that an order of spins or orbitals brings, so the crystal may be unstable against one.", "The hull is built from a list of measured and predicted phases of these elements, in the same method. Most of those were relaxed by a learned potential and then loosely by DFT, which in a few left the potential's cell as it was.", "The energies of the metals with a U, and of O₂, F₂ and Cl₂, each have a shift that is fitted to measured formation enthalpies.", "The states at the Fermi level are averaged over about 0.1 eV.", "A label such as O1 counts that element's sites, in the structure's order.", "The formation energy is relative to Fe's fitted energy, fcc Al and O₂'s fitted energy.", "Our list of phases has no other structure of this formula, so none was compared.", "A non-collinear magnetic order, of which none was calculated, may be lower.", "r²SCAN+U can choose the wrong magnetic order, or give one to a crystal that really has none."], "caution": "Some of these results are doubtful; see the notes after them.", "structure": {"cell": {"a": 6.189, "c": 5.661}, "sites": [["Fe", "4a", 0, 0, 0], ["Al", "4a", 0, 0, 0.4823], ["O", "8b", 0, 0.304, 0.4842], ["O", "8b", 0, 0.3082, 0.9932]], "relaxed_in": "r²SCAN+U (U = 2.5 eV on Fe)", "before_relaxation": {"source": "a calculated one from the Alexandria database", "space_group": "I4_1md", "cell": {"a": 6.37, "c": 5.8}, "sites": [["Fe", "4a", 0, 0, 0], ["Al", "4a", 0, 0, 0.4887], ["O", "8b", 0, 0.3014, 0.498], ["O", "8b", 0, 0.311, 0.9934]]}}, "values": {"formation_energy_eV_per_atom": -1.927, "energy_above_hull_meV_per_atom": 198, "band_gap_eV": 0.0, "states_at_fermi_level_per_eV_per_atom": 0.15, "unenhanced_sommerfeld_coefficient_mJ_per_K2_per_mol_of_atoms": 0.34, "density_g_per_cm3": 4.5, "volume_Å3_per_atom": 9.03, "magnetic_order": "antiferromagnetic", "kind_of_order_is_decided_in_this_method": true, "net_moment_μB_per_formula_unit": 0.0, "dimensions_of_bonding": 3, "is_polar": true, "nearest_neighbours_Å": {"Fe–O": 1.8, "Al–O": 1.86}, "neighbours": {"Fe": "6 O (2 at 1.80, 2 at 1.88 and 2 at 1.91 Å) [FeO₆ octahedron, angles 78 to 98°]", "Al": "6 O (2 at 1.86, 2 at 1.88 and 2 at 1.90 Å) [AlO₆ octahedron, angles 78 to 100°]", "O1": "1 Fe at 1.80 Å and 2 Al at 1.86 and 1.88 Å", "O2": "2 Fe at 1.88 and 1.91 Å and 1 Al at 1.90 Å"}, "shortest_distances_of_other_pairs_Å": {"Fe–Al": 2.73, "Fe–Fe": 3.4, "Al–Al": 3.4}, "lowest_mixture_of_other_formulas": [{"formula": "Al2O3", "space_group": "R-3c", "share_of_atoms": 0.417, "formation_energy_eV_per_atom": -3.397, "structure_is_from": "the Materials Project"}, {"formula": "Fe2O3", "space_group": "R-3c", "share_of_atoms": 0.417, "formation_energy_eV_per_atom": -1.703, "structure_is_from": "the Materials Project"}, {"formula": "O2", "share_of_atoms": 0.167}], "energy_above_that_mixture_meV_per_atom": 198}, "notes_on_the_results": {"notes": ["Through its 6 O, Fe shares edges with 2 Al, and corners with 4 Fe (Fe–O–Fe 128°) and 4 Al. Through its 6 O, Al shares edges with 2 Fe, and corners with 4 Fe and 4 Al (Al–O–Al 131°).", "Occupations of the d shells' natural orbitals, out of 1 for each spin, with U = 2.5 eV on Fe: Fe, majority 0.99 × 3, 0.70, 0.66 and minority 0.43, 0.37, 0.28 × 2, 0.14.", "The electrons with a U may settle in several states, and this is the lowest that a search found in this cell.", "It has no gap, as the valence and conduction bands overlap, by at least 0.36 eV.", "The crystal comes out as a metal with its U, which suits insulators: a U favours moments, and an order of charges or orbitals that would open a gap can be missed."]}, "run_times": {"relaxation_and_ground_state": ["The learned potential PET-OMat, first guess at the structure, which DFT may not use (12 atoms): 9 s on 4 vCPUs (AMD EPYC).", "r²SCAN+U single point, 18 runs: from 9 s (12 atoms, 256 k-points, light settings) to 25 s (12 atoms, 72 k-points, spin-polarised) on 4 vCPUs (AMD EPYC), summing to 5.4 min.", "r²SCAN+U single point, 11 runs (spin-polarised): from 14 s (24 atoms, 128 k-points, light settings) to 35 s (48 atoms, 64 k-points, light settings) on 16 vCPUs (AMD EPYC), summing to 3.4 min.", "r²SCAN+U search for the lowest filling of the orbitals, 2 runs (3×3×3 k-mesh, spin-polarised, light settings): 25 s (12 atoms) and 29 s (24 atoms) on 4 vCPUs (AMD EPYC).", "r²SCAN+U relaxation, 3 runs (spin-polarised): from 15 s (12 atoms, 7×7×7 k-mesh, 7 steps) to 63 s (24 atoms, 384 k-points, 6 steps) on 16 vCPUs (AMD EPYC), summing to 2.0 min.", "r²SCAN+U single point with band energies, 3 runs (24 atoms, 384 k-points, spin-polarised): from 30 s (bands at 35 k-points) to 60 s (bands at 205 k-points) on 16 vCPUs (AMD EPYC), summing to 2.0 min.", "Together these used 2.4 vCPU-hours."]}}